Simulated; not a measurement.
{"formula": "PtZn8Ga2", "space_group": "C2/m", "property": "plasma frequency and Fermi velocity", "method": {"name": "r²SCAN", "program": "The DFT code and BoltzTraP2 26.3.1", "known_error": "In our tests on 28 metals, its plasma frequencies missed the measured ones by 13% in the median and were mostly too high, most of all in the magnets Fe and FeSn, at 1.7 and 2.6 times the measured."}, "notes": ["BoltzTraP2 interpolated the bands from 7082 irreducible k-points. The sums over the Fermi surface are at 300 K, without spin–orbit coupling. The plasma frequency is Drude's, unscreened. All electrons are taken to have one mean free path λ, which isn't calculated. Correlations that make electrons heavier are left out."], "values": {"plasma_frequency_eV": 5.99, "rms_fermi_velocity_1e5_m_per_s": 9.44, "resistivity_times_mean_free_path_1e-16_ohm_m2": 13.8, "lowest_plasma_frequency_eV": 4.7, "highest_plasma_frequency_eV": 7.62, "resistivity_times_mean_free_path_along_best_axis_1e-16_ohm_m2": 9.08, "resistivity_times_mean_free_path_along_worst_axis_1e-16_ohm_m2": 20.5}, "structure": {"cell": {"a": 17.2, "b": 4.404, "c": 4.764, "beta": 105.5}, "sites": [["Pt", "2a", 0, 0, 0], ["Zn", "4i", 0.0806, 0, 0.6066], ["Zn", "4i", 0.1532, 0, 0.1786], ["Zn", "4i", 0.2487, 0, 0.8414], ["Zn", "4i", 0.4725, 0, 0.7259], ["Ga", "4i", 0.3219, 0, 0.4286]], "relaxed_in": "r²SCAN", "starting_structure": "a calculated one from the Alexandria database"}, "ground_state": {"method": "r²SCAN", "program": "dft", "energy_above_hull_meV_per_atom": 77, "magnetic_order": "none"}, "notes_on_the_results": {"notes": ["The plasma frequency is 7.62 eV along b, 5.25 at 4° from the normal to the ab plane and 4.70 at 4° from a, with a root mean square of 5.99. On their own k-mesh, these sums have 0.24 states per eV and atom at the Fermi level.", "The resistivity times λ is 9.08 × 10⁻¹⁶ Ω m² along b, 17.0 at 2° from the normal to the ab plane and 20.5 at 2° from a, with a harmonic mean of 13.8."]}, "run_times": {"this_property": ["r²SCAN single point with band energies, 13 runs (11 atoms, 243 k-points): from 10 s (bands at 109 k-points) to 1.9 min (bands at 1,770 k-points) on 16 vCPUs (Intel Xeon), summing to 7.2 min.", "BoltzTraP2, band interpolation and Boltzmann transport, 4 runs (11 atoms): from 6 s (5 bands, 109 irreducible k-points) to 28 s (6 bands, 2,482 irreducible k-points) on 4 vCPUs (AMD EPYC), summing to 52 s.", "BoltzTraP2, band interpolation and Boltzmann transport (11 atoms, 6 bands, 7,082 irreducible k-points): 2.0 min on 32 vCPUs (AMD EPYC).", "Together these used 3.0 vCPU-hours."]}}